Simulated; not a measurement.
{"formula": "CuGaOS", "space_group": "P2_1/c", "property": "point defect", "of": {"defect": "F on O's site"}, "method": {"name": "HSE06 supercell at one k-point, with the atoms held where r²SCAN left them after a search in PBEsol, and corrected for its size", "program": "VASP 6.6.1, with our DFT code for the band gap and the permittivities, and pydefect 0.10.1 for the correction"}, "notes": ["Only the nearest neighbours are listed, so longer bonds may be left out.", "The remaining notes are on the crystal's structure and ground state.", "r²SCAN puts Cu's and Ag's filled d levels too high, so such a compound's gap is typically 0.6 to 1.1 eV too narrow, and can close."], "caution": "Some of these results are doubtful; see the notes after them.", "structure": {"cell": {"a": 8.685, "b": 5.255, "c": 5.884, "beta": 86.36}, "sites": [["Cu", "4e", 0.0231, 0.2452, 0.4938], ["Ga", "4e", 0.3911, 0.0846, 0.6725], ["O", "4e", 0.468, 0.1907, 0.3785], ["S", "4e", 0.1461, 0.5139, 0.2384]], "relaxed_in": "r²SCAN", "starting_structure": "a calculated one from the Open Quantum Materials Database"}, "values": {"host_band_gap_eV": 1.34, "stable_charges": [1, -1], "transition_levels": [{"charges": "+1/-1", "above_valence_band_eV": 0.83, "below_conduction_band_eV": 0.51}]}, "ground_state": {"method": "r²SCAN", "program": "our DFT code", "energy_above_hull_meV_per_atom": 90, "magnetic_order": "none"}, "notes_on_the_results": {"notes": ["Charges from +1 to −1 were calculated, in a supercell of 64 atoms whose images lie 10.5 Å apart. There, at one mean-value k-point, away from Γ, VASP relaxed twelve defect structures with PBEsol, and then, with r²SCAN, the best at each charge that the defect held. A relaxation stops, often at its first step in the second functional, once it is predicted to gain under 4 meV more in the first or 8 meV in the second, and that gain is counted. One that runs out of steps may have up to 50 meV left. The size correction (after Kumagai and Oba) uses a static permittivity of 8.4 to 11.0 by axis, from our DFT code's perturbation theory with r²SCAN. That functional gives this crystal a direct gap of only 0.44 eV, so the permittivity is a rough one, from a coarse k-mesh that avoids the points of high symmetry.", "VASP then ran HSE06 on two of the defect's structures and on the perfect cell, with the atoms held. Those are the states that were stable in r²SCAN or might become so, and the hybrid hasn't tested any other charge. The valence-band top is the perfect cell's highest level, moved by r²SCAN's step from its k-point to the true top, and the gap of 1.3 eV is HSE06's by our DFT code.", "As the Fermi level rises through the gap, the defect's charge goes from +1 to −1. (+1/−1) lies 0.83 eV above the valence-band top and 0.51 eV below the conduction-band bottom. It takes more than one electron at once (negative U), and there the charge 0 lies 0.48 eV higher by a hydrogen-like estimate.", "Counting from the valence-band top, the study from r²SCAN's energies, in the same gap, has (+1/−1) at 0.76 eV.", "At a charge of +1, it has 3 Ga at 2.01 to 2.12 Å, where O had 3 Ga at 1.85 to 1.91 Å. At a charge of −1, it has 2 Ga at 1.88 to 2.09 Å, where O had 3 Ga at 1.85 to 1.91 Å (of which 1 Ga is now 2.93 Å away), and lies 1.6 Å off the site."], "on_the_method": {"known_error": "Twenty donors' levels were 0.13 eV from measured ones on average, but the eight deeper than 0.1 eV were 0.3 off and the worst 1.2."}}, "run_times": {"this_property": ["Our DFT code, r²SCAN single point (16 atoms, 36 k-points): 6 s on 4 vCPUs (AMD EPYC 9R45).", "Our DFT code, HSE06 single point (16 atoms, 75 k-points): 1.7 min on 16 vCPUs (Intel Xeon).", "Our DFT code, r²SCAN single point with band energies (16 atoms, 80 k-points, bands at 4 k-points): 20 s on 4 vCPUs (Intel Xeon).", "Our DFT code, r²SCAN DFPT permittivity and Born charges with their ground state (16 atoms, 32 k-points): 90 s on 16 vCPUs (AMD EPYC).", "Our DFT code, r²SCAN DFPT Γ-point phonons with their ground state (16 atoms, 32 k-points): 19 min on 16 vCPUs (Intel Xeon).", "pydefect, finite-size charge corrections, 13 runs: 2 to 4 s each on 4 vCPUs, summing to 41 s.", "Its runs, timed or not, include those on the perfect crystal, and the semilocal search for the defect's structures."]}}